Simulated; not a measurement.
{"formula": "Nb4AuB2S", "space_group": "P-6m2", "property": "plasma frequency and Fermi velocity", "method": {"name": "r²SCAN", "program": "The DFT code and BoltzTraP2 26.3.1", "known_error": "In our tests on 28 metals, its plasma frequencies missed the measured ones by 13% in the median and were mostly too high, most of all in the magnets Fe and FeSn, at 1.7 and 2.6 times the measured."}, "notes": ["BoltzTraP2 interpolated the bands from 2240 irreducible k-points. The sums over the Fermi surface are at 300 K, without spin–orbit coupling. The plasma frequency is Drude's, unscreened. All electrons are taken to have one mean free path λ, which isn't calculated. Correlations that make electrons heavier are left out."], "values": {"plasma_frequency_eV": 3.85, "rms_fermi_velocity_1e5_m_per_s": 4.3, "resistivity_times_mean_free_path_1e-16_ohm_m2": 15.9, "lowest_plasma_frequency_eV": 3.4, "highest_plasma_frequency_eV": 4.06, "resistivity_times_mean_free_path_along_best_axis_1e-16_ohm_m2": 14.3, "resistivity_times_mean_free_path_along_worst_axis_1e-16_ohm_m2": 20.7}, "structure": {"cell": {"a": 3.296, "c": 12.64}, "sites": [["Nb", "2g", 0, 0, 0.3646], ["Nb", "2h", "1/3", "2/3", 0.1727], ["Au", "1a", 0, 0, 0], ["B", "2i", "2/3", "1/3", 0.2647], ["S", "1d", "1/3", "2/3", 0.5]], "relaxed_in": "r²SCAN", "starting_structure": "a calculated one from the Open Quantum Materials Database"}, "ground_state": {"method": "r²SCAN", "program": "dft", "energy_above_hull_meV_per_atom": 65, "magnetic_order": "none"}, "notes_on_the_results": {"notes": ["The plasma frequency is 4.06 eV in the ab plane and 3.40 along c, with a root mean square of 3.85. On their own k-mesh, these sums have 0.46 states per eV and atom at the Fermi level.", "The resistivity times λ is 14.3 × 10⁻¹⁶ Ω m² in the ab plane and 20.7 along c, with a harmonic mean of 15.9."]}, "run_times": {"this_property": ["r²SCAN single point with band energies, 2 runs (8 atoms, 576 k-points): 18 s (bands at 72 k-points) and 26 s (bands at 176 k-points) on 4 vCPUs (AMD EPYC).", "r²SCAN single point with band energies, 8 runs (8 atoms, 576 k-points): from 9 s (bands at 400 k-points) to 22 s (bands at 1,120 k-points) on 16 vCPUs (AMD EPYC), summing to 2.2 min.", "BoltzTraP2, band interpolation and Boltzmann transport, 5 runs (8 atoms, 5 bands): from 4 s (72 irreducible k-points) to 42 s (2,240 irreducible k-points) on 4 vCPUs (AMD EPYC), summing to 64 s.", "Together these used 43 vCPU-minutes."]}}